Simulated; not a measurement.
{"formula": "RbScGeTe3", "space_group": "P2_1/m", "property": "Bader charges", "method": {"name": "r²SCAN+rVV10, with Bader's analysis of the density", "program": "our DFT code", "known_error": "In our tests on over 100 crystals, our DFT code's and VASP's mean charges of an element differed by 0.01 e in the median, and by about 0.3 e at most, in perchlorates, where our DFT code's match a calculation with all the electrons."}, "notes": ["Sites are numbered by element in the order of the structure's list, and are given only where an element's atoms differ by 0.05 e or more.", "A Bader charge is not an oxidation state: in a salt it's usually smaller, and in an alloy it also counts how the atoms share the space.", "Our own script averages the atoms' charges, and gives any maximum of the density on a bond between two like atoms of a non-metal or metalloid to those atoms.", "The values leave out spin–orbit coupling.", "The remaining notes are on the crystal's structure and ground state.", "Without spin–orbit coupling, a narrow gap in r²SCAN+rVV10 of a compound of Sb, Te, Hg or Tl can be too wide as well as too narrow.", "With spin–orbit coupling a gap in r²SCAN+rVV10 is usually too narrow, so it needn't be nearer the real one than the gap without."], "values": {"mean_charges_e": {"Rb": 0.79, "Sc": 1.7, "Ge": 0.31, "Te": -0.94}, "charges_of_unlike_sites_e": {"Te1": -0.89, "Te2": -1.19, "Te3": -0.73}, "mean_basin_volumes_Å3": {"Rb": 28.9, "Sc": 11.8, "Ge": 21.4, "Te": 45.2}}, "structure": {"cell": {"a": 9.21, "b": 4.16, "c": 11.473, "beta": 111.98}, "sites": [["Rb", "2e", 0.2248, 0.25, 0.2762], ["Sc", "2e", 0.6287, 0.25, 0.1564], ["Ge", "2e", 0.1179, 0.25, 0.5509], ["Te", "2e", 0.1264, 0.25, 0.785], ["Te", "2e", 0.6081, 0.25, 0.8985], ["Te", "2e", 0.667, 0.25, 0.426]], "relaxed_in": "r²SCAN+rVV10", "starting_structure": "a calculated one from the Alexandria database"}, "ground_state": {"method": "r²SCAN+rVV10", "program": "our DFT code", "energy_above_hull_meV_per_atom": 0, "magnetic_order": "none"}, "notes_on_the_results": {"notes": ["The basins leave out 3% of the cell, where the density is under 0.001 electrons per bohr³."]}, "run_times": {"this_property": ["Our DFT code, r²SCAN+rVV10 single point with Bader charges (12 atoms, 120 k-points): 15 s on 16 vCPUs (Intel Xeon)."]}}